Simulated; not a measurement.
{"formula": "K2NiCrSe4", "space_group": "Fddd", "property": "magnetocrystalline anisotropy and orbital moments", "method": {"name": "r²SCAN with spin–orbit coupling, in the projected form, by second variation, summed by tetrahedra", "program": "dft", "known_error": "On 20 ferromagnetic metals in our tests, given their measured structures and orders, it had the measured easy direction for 16 and the anisotropy constant within a factor of two for 10, but another order can reverse its sign. r²SCAN has no unique form for spins that can tilt. On 60 random magnets with small cells, in the DFT code but with smearing, older PAW data and coarser k-meshes, the spin–orbit part in its multicollinear form, which we trust less, differed from the projected form's by a median of 21%, and had the other sign for 6. In the projected form, second variation came within 10% of self-consistent runs for 56 of the 58 of those that had both."}, "notes": ["The anisotropy is for 0 K, and includes the dipolar energy. We haven't tested the orbital moments against measurements.", "The remaining notes are on the crystal's structure and ground state.", "Without a U, r²SCAN+rVV10 can turn an insulating sulfide or selenide with moments into a metal, as r²SCAN did GaV₄S₈ in our tests, though most such metals had no gap in HSE06 either.", "r²SCAN+rVV10 can give a metal moments that are too large, or that the real one lacks, and can choose the wrong order."], "caution": "Some of these results are doubtful; see the notes after them.", "values": {"anisotropy_constant_MJ_per_m3": 0.015, "anisotropy_energy_meV_per_magnetic_atom": 0.0099, "easy_axis": "b", "hard_axis": "a", "direction_is_clear_of_the_k_point_error": true, "orbital_moments_μB": {"spins along b": {"Ni": 0.085, "Cr": 0.022, "Se": 0.01}, "spins along c": {"Ni": 0.084, "Cr": 0.025, "Se": 0.01}}}, "structure": {"origin_choice": 2, "cell": {"a": 5.497, "b": 12.892, "c": 23.324}, "sites": [["K", "16g", 0.125, 0.125, 0.4454], ["Ni", "8a", 0.125, 0.125, 0.125], ["Cr", "8b", 0.125, 0.125, 0.625], ["Se", "32h", 0.1188, 0.2731, 0.9315]], "relaxed_in": "r²SCAN+rVV10", "starting_structure": "a calculated one from the Alexandria database"}, "ground_state": {"method": "r²SCAN+rVV10", "program": "dft", "energy_above_hull_meV_per_atom": 99, "magnetic_order": "ferrimagnetic", "kind_of_order_is_decided_in_this_method": false}, "notes_on_the_results": {"notes": ["In the calculated order, spins are opposed in all of the Cr–Ni pairs at 2.75 Å. The real crystal's pattern can be another.", "Spin–orbit coupling is added to the collinear state by second variation. In r²SCAN the spin moments within atomic spheres are Ni 1.02, Cr −1.76, Se 0.14 μB. The magnetic atoms are taken to be those of Ni and Cr.", "The easiest direction is b. Spins along c cost 0.010 meV per magnetic atom more, and along a, the hardest, 0.488. The barrier between the first two is K = 0.015 MJ/m³, to within about 0.007 from the k-points and how they are summed.", "In meV per magnetic atom, the energy along c less that along b is made of +0.0011 from spin–orbit coupling in second variation with smearing, +0.0092 from removing the smearing and −0.0004 from the dipolar fields between the atoms (without a sample's shape). Half the change in each element's spin–orbit energy is K +0.0008, Ni +0.0221, Cr +0.0047, Se −0.0213. That splits what two elements cause together equally between them, and would add up to the first part if second order were exact. Here the shares add up to +0.0062, which is far from it, so they are at best a rough guide to which element causes the anisotropy.", "Orbital moments are means over a site's atoms, projected on orthogonalised (Löwdin) atomic orbitals, in second variation, and positive where parallel to the atom's spin.", "The elements' parts nearly cancel, so second variation may be far off a self-consistent result.", "The dipolar part is summed over the spin density of the run without spin–orbit coupling. It leaves out each atom's field on itself, taking an atom to be all the points that lie nearest to it. With touching spheres as the atoms, it would be −0.0006 meV per magnetic atom, in place of −0.0004.", "In its projected form, r²SCAN sees the spin density only along the direction that is being tested, so a tilt of the spins away from that direction has no exchange field.", "The finest k-mesh has 960 points. The directions' energies are summed on it by tetrahedra, which have no smearing but converge more slowly with the k-mesh. The density, the spin and orbital moments and the elements' shares have a Gaussian smearing of 0.1 eV. The PAW data and the cutoff, of 528 eV, are the defaults of the DFT code."]}, "run_times": {"this_property": ["r²SCAN single point (16 atoms, 120 k-points, spin-polarised): 60 s on 8 vCPUs (Intel Xeon).", "NumPy and SciPy, dipolar sum over the spin density: 14 s on 8 vCPUs (Intel Xeon).", "r²SCAN single point with force-theorem magnetic anisotropy, continued from the converged state, 2 runs (16 atoms, 120 k-points, spin-polarised): 2.4 min and 6.5 min (960-point k-mesh for the non-self-consistent bands) on 8 vCPUs (Intel Xeon).", "Together these used 81 vCPU-minutes."]}}